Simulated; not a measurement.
{"material": "amorphous Al₆₂Si₃₈ oxynitride with 43% N", "nominal_atomic_percent": {"Al": 25.93, "N": 25.02, "O": 33.16, "Si": 15.89}, "how_its_cells_were_made": "The learned potential PET-MAD-S 1.6 cooled 6 melts of about 98 atoms (starting temperature 3500 to 4100 K) at 77 to 91 K/ps, with its pressure corrected to DFT's, to 45% of their starting temperature, and then to 300 K in a few ps. VASP, in r²SCAN+rVV10 without spin, then relaxed each glass's atoms and volume at 0 K. Springs kept the hot anions from pairing. So fast a quench leaves more disorder than a real glass has, and the composition may really crystallise or unmix.", "cell": "Number 4 of 6. One cell's values scatter about the glass's.", "atoms_in_the_cell": {"Al": 26, "N": 24, "O": 33, "Si": 15}, "structure": {"method": "A learned potential's quench, last relaxed in r²SCAN+rVV10 by our DFT code.", "cubic_cell_side_angstrom": 10.37, "positions_angstrom": {"Al": [[4.04, 5.48, 7.96], [2.59, 2.58, 5.77], [8.93, 6.81, 8.94], [8.21, 9.73, 8.18], [8.14, 1.69, 2.59], [6.26, 7.27, 9.38], [4.46, 9.01, 0.95], [7.72, 1.35, 5.76], [0.96, 9.99, 8.59], [5.83, 7.32, 2.49], [8.21, 9.62, 0.8], [2.12, 6.61, 6.43], [3.19, 6.23, 1.59], [3.35, 9.52, 6.72], [2.04, 3.85, 0.7], [7.05, 4.03, 9.42], [4.49, 3.46, 10.02], [2.76, 7.92, 8.95], [6.37, 1.11, 0.24], [6.19, 4.01, 2.11], [1.41, 3.66, 3.31], [3.98, 5.12, 4.37], [0.45, 1.21, 1.5], [1.05, 8.2, 3.96], [5.3, 2.46, 4.37], [5.89, 0.16, 3.14]], "N": [[2.9, 10.02, 8.5], [1.64, 5.23, 1.95], [4.07, 6.69, 3.23], [4.59, 8.56, 5.61], [0.94, 3.97, 9.61], [0.38, 1.32, 9.18], [0.74, 7.81, 2.16], [3.03, 2.33, 9.72], [7.93, 0.47, 9.58], [7.54, 5.81, 9.79], [2.54, 9.24, 3.99], [4.83, 7.22, 8.23], [9.19, 5.62, 2.01], [4.8, 0.19, 0.12], [5.09, 3.98, 3.49], [2.29, 6.04, 8.36], [9.93, 9.29, 7.64], [6.83, 1.39, 4.17], [7.13, 0.36, 1.77], [6.12, 3.04, 0.45], [5.27, 4.08, 8.4], [3.93, 5.89, 6.11], [1.59, 1.65, 4.36], [4.98, 9.01, 2.75]], "O": [[9.99, 5.92, 7.89], [3.24, 7.7, 0.46], [0.08, 6.39, 10.24], [7.68, 8.1, 8.63], [8.43, 3.09, 9.0], [2.54, 4.03, 4.62], [10.33, 9.67, 4.84], [1.16, 8.66, 9.81], [1.82, 10.35, 1.46], [9.91, 9.93, 0.97], [7.88, 10.0, 6.38], [7.82, 3.47, 2.71], [7.07, 7.6, 3.69], [6.58, 5.76, 1.86], [1.84, 2.85, 7.27], [9.28, 2.07, 0.94], [8.92, 7.68, 5.55], [8.29, 7.85, 0.9], [9.44, 1.63, 5.67], [3.7, 4.77, 0.55], [8.15, 5.34, 4.57], [10.16, 3.83, 3.84], [4.98, 1.38, 8.18], [4.46, 2.83, 5.97], [9.76, 1.09, 3.08], [5.77, 7.81, 0.62], [6.88, 2.45, 6.8], [1.51, 2.63, 1.85], [2.22, 8.22, 7.11], [6.58, 6.67, 6.16], [1.25, 6.82, 4.96], [4.26, 1.11, 3.61], [3.18, 0.67, 5.89]], "Si": [[7.94, 6.27, 1.06], [9.35, 9.12, 6.1], [3.99, 8.33, 3.98], [5.06, 7.18, 6.48], [0.79, 5.47, 8.94], [0.94, 9.06, 1.03], [5.4, 2.7, 7.33], [2.86, 0.49, 4.25], [9.14, 1.8, 9.68], [1.51, 2.59, 8.82], [7.67, 6.83, 4.96], [0.04, 1.03, 4.57], [0.34, 6.25, 1.57], [8.88, 4.59, 3.34], [3.83, 0.82, 9.29]]}}, "density": {"method": "The volume that VASP's r²SCAN+rVV10 gave after the learned potential's quench.", "known_error": "It was 4% from the measured density (root mean square) in 45 oxide glasses and dense films.", "g_per_cm3": 2.96}, "thermal_conductivity": {"method": "Calculated by the harmonic theory of Allen and Feldman, in r²SCAN+rVV10 without spin, by our plane-wave PAW DFT code. That relaxed the cell's atoms again at its volume, to 0.003 eV/Å, and found its force constants by perturbation theory, at 500 eV and Γ. They were interpolated to 4×4×4 wavevectors, with the long-ranged forces of the Born charges. A mode's diffusivity sums its couplings to the others by the heat flux, and we gave that sum's delta function a Gaussian's standard deviation of 1.7 meV, which is four spacings of the lower half of the modes. The modes have Bose–Einstein statistics, and the structure is frozen at every temperature. Anharmonicity, the long free paths of sound waves, any electrons' heat and a film's interfaces are left out.", "known_error": "It usually reads low, and it failed its check on films. For about 55 bulk oxide glasses at room temperature, it gave a median 0.8 of the measured value, and 0.65 to 1.1 for eight in ten. About a quarter of those were measured as diffusivities, which we multiplied by our own heat capacities. For 19 oxide and nitride films the median was 0.8 too, but that range was 0.5 to 1.6, and it predicted the changes between one laboratory's films no better than assuming none. In–Zn and In–Ga–Zn oxides read 0.45 to 0.75, and no oxide of Hf or Zr could be checked. Other temperatures are nearly unchecked, and the cold values can be much lower still, as Si₃N₄'s was at 100 K.", "cautions": ["Some of these results are doubtful; see the notes after them."], "at_300_k_w_per_m_k": 1.29, "along_x_y_and_z_at_300_k_w_per_m_k": [1.3, 1.32, 1.24], "by_temperature_w_per_m_k": {"100 K": 0.505, "150 K": 0.791, "200 K": 1.01, "250 K": 1.17, "300 K": 1.29, "400 K": 1.44, "500 K": 1.54, "600 K": 1.6}, "notes_on_the_results": {"cautions": ["In this cell, halving or doubling the Gaussian changes the value at 100 K by 13%."]}}, "dielectric_response": {"method": "Perturbation theory in r²SCAN+rVV10 by our DFT code, on a shifted 2×2×2 mesh, with the ions' part from the harmonic modes at Γ. One soft mode can dominate that part in a cell.", "known_error": "These weren't themselves checked against measurements. In 356 oxide cells both constants were a median 2% above those of a method in VASP, whose static constant erred by about 25% against measured oxides. That one was 1.6 to 1.8 times too high for five of nine films with much La or Zr, and only 0.4 to 0.6 of the four highest measured constants, those of Nb₂O₅, SrTa₂O₆, LaLuO₃ and a bismuth borate.", "electronic_dielectric_constant": 3.23, "static_dielectric_constant": 8.17, "mean_born_charges_e": {"Al": 2.7, "N": -2.25, "O": -1.92, "Si": 3.14}}, "run_times": ["r²SCAN+rVV10 relaxation, perturbation theory with a field and Allen–Feldman sums in our DFT code (98 atoms): 324 s on 16 vCPUs (AMD EPYC)."]}